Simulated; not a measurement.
{"formula": "Ba10Cu5O17", "space_group": "P-1", "property": "magnetic moments under pressure", "method": {"name": "r²SCAN, from cells of slightly less and more volume with the shape and atoms relaxed, at 0 K", "program": "dft", "known_error": "In our tests of r²SCAN on three strongly magnetic metals, the net moment's fall with pressure was within 12% of the measured one in two of them, but three times too small in YFe₂, and in 29 crystals whose d ln m/d ln V was 1 or more, another meta-GGA found no magnetic order in half, and typically differed by a factor of two in the rest."}, "notes": ["The remaining notes are on the crystal's structure and ground state.", "Without a U, r²SCAN can turn an insulating oxide or halide with moments into a metal.", "r²SCAN can give a metal moments that are too large, or that the real one lacks, and can choose the wrong order."], "values": {"log_moment_slope_with_log_volume": -3.55, "hydrostatic_bulk_modulus_GPa": 83.3}, "structure": {"cell": {"a": 5.707, "b": 8.989, "c": 10.693, "alpha": 93.84, "beta": 91.67, "gamma": 107.13}, "sites": [["Ba", "2i", 0.0351, 0.0304, 0.684], ["Ba", "2i", 0.1995, 0.3733, 0.9109], ["Ba", "2i", 0.2185, 0.4288, 0.283], ["Ba", "2i", 0.3956, 0.7729, 0.5127], ["Ba", "2i", 0.4111, 0.8253, 0.882], ["Cu", "1a", 0, 0, 0], ["Cu", "2i", 0.2074, 0.3988, 0.6008], ["Cu", "2i", 0.3831, 0.7929, 0.206], ["O", "1h", 0.5, 0.5, 0.5], ["O", "2i", 0.0774, 0.6917, 0.3072], ["O", "2i", 0.0884, 0.1759, 0.1161], ["O", "2i", 0.0988, 0.2291, 0.4747], ["O", "2i", 0.2786, 0.0854, 0.914], ["O", "2i", 0.28, 0.5842, 0.711], ["O", "2i", 0.2849, 0.632, 0.0748], ["O", "2i", 0.4107, 0.2968, 0.7036], ["O", "2i", 0.4524, 0.9812, 0.3089]], "relaxed_in": "r²SCAN", "starting_structure": "a calculated one from the Materials Project"}, "ground_state": {"method": "r²SCAN", "program": "dft", "energy_above_hull_meV_per_atom": 40, "magnetic_order": "antiferromagnetic"}, "notes_on_the_results": {"notes": ["With 2% less and more volume (steps of 0.02 in ln V), and the shape and atoms relaxed, in the same magnetic order, the pressure changes by +1.75 and −1.58 GPa, which is a bulk modulus of 83.3 GPa. Each 1% of volume changes a by 0.42%, b by 0.25% and c by 0.32%, and the angles too.", "The integral of the spin density's size, which is 0.06 μB per atom, changes by +6.34% when squeezed and by −7.87% when stretched, so d ln m/d ln V is −3.55."]}, "run_times": {"this_property": ["r²SCAN relaxation in a fixed cell, 9 runs (64 atoms, 96 k-points, spin-polarised): from 7.2 min (3 steps) to 14 min (5 steps) on 16 vCPUs (AMD EPYC), summing to 1.8 h."]}}